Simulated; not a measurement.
{"formula": "Ba3Zn5In2O11", "space_group": "F-43m", "property": "large polarons", "method": {"name": "r²SCAN, by Fröhlich's model and Feynman's solution of it, from the band masses, the Born charges and the vibrations at Γ", "program": "dft", "known_error": "In our tests on six simple semiconductors and halides, the electrons' coupling lay within 20% of the value that follows from measurements in five (listed by Devreese, arXiv:cond-mat/0004497) and was half of it in CuCl (whose measured phonon we took from memory), and holes, edges of d or f bands and compounds of Pb, Bi or Po weren't tested."}, "notes": ["Spin–orbit coupling is left out. Where an edge is made of the levels of In, other than s levels, it can change that carrier's mass severalfold, and the other values change with the mass.", "Masses are in electron masses, at the polar phonons' energy from each band edge, and α is the Fröhlich coupling. The model leaves out short-range forces, which can trap a carrier whatever its α.", "The remaining notes are on the crystal's structure and ground state.", "The gap of an oxide of Zn, Cd, In or tetravalent Sn in r²SCAN is often half the real one."], "structure": {"cell": {"a": 13.357}, "sites": [["Ba", "24f", 0.2061, 0, 0], ["Zn", "16e", 0.4169, 0.4169, 0.4169], ["Zn", "24g", 0.0818, 0.25, 0.25], ["In", "16e", 0.6651, 0.6651, 0.6651], ["O", "4a", 0, 0, 0], ["O", "4b", 0.5, 0.5, 0.5], ["O", "16e", 0.1584, 0.1584, 0.1584], ["O", "16e", 0.8315, 0.8315, 0.8315], ["O", "48h", 0.1656, 0.1656, 0.5024]], "relaxed_in": "r²SCAN", "starting_structure": "a measured one from the Crystallography Open Database"}, "values": {"electron_frohlich_coupling": 1.56, "electron_polaron_binding_meV": 80, "electron_polaron_mass_m_e": 0.38, "hole_frohlich_coupling": 6.0, "hole_polaron_binding_meV": null, "hole_polaron_mass_m_e": null, "mean_longitudinal_polar_phonon_meV": 50}, "ground_state": {"method": "r²SCAN", "program": "dft", "energy_above_hull_meV_per_atom": 0, "magnetic_order": "none"}, "notes_on_the_results": {"notes": ["ε∞ is 4.15 and ε₀ is 14.6, and 1/ε∞ − 1/ε₀, as a mean over directions, is 0.173. The longitudinal polar modes that screen most lie between 22 and 72 meV. One mean stands for them only roughly.", "Electrons, at Γ: the conductivity mass is 0.29, and α uses ⟨√m⟩² = 0.28. Summed over the polar modes, α is 1.56, and with a mean phonon of 50 meV the length √(ħ/2mω) is 16.5 Å. The polaron is bound by 79.8 meV, and its mass is 0.38.", "Holes, at Γ: the conductivity mass is 4.2, and α uses ⟨√m⟩² = 4.2, over 3 bands. Summed over the polar modes, α is 6.00, and with a mean phonon of 50 meV the length √(ħ/2mω) is 4.3 Å. The polaron is bound by 337 meV, and its mass is 29. The bands' mixing, which is left out, would make the polaron heavier. By direction and band, the masses run from about 0.39 to 22 or more, so one mass stands for them only roughly. The polaron's binding and mass count as no value, since so strongly coupled a carrier may well trap itself and hop, which a large polaron's model doesn't describe. Many carriers would lie further from the edge than the band was followed, so the conductivity mass and the polaron's mass are rough.", "Each band within 0.12 eV of an edge is calculated out to 0.4 Å⁻¹ from it, and interpolated smoothly between the calculated directions. The conductivity mass is from the carriers' mean squared speed in those bands, by Boltzmann's weights. Their kT is set to two fifths of the phonons' energy, so that a parabolic band's current would be carried at that energy.", "For the coupling and the range of masses, a band is taken as a parabola in each direction, which understates α and the polaron's mass where it flattens further out. Where it doesn't reach the phonons' energy, the parabola is fitted where it comes nearest to that, and is rough. In the coupling, a split-off band counts by its Boltzmann factor at 300 K, or is left out if it's over 0.04 eV away and flat in some direction. A polaron's mass is the conductivity mass times the factor that Feynman's whole solution gives for the ellipsoid that best fits its band."]}, "run_times": {"this_property": ["r²SCAN DFPT Γ-point phonons, permittivity and Born charges with their ground state (42 atoms, 3×3×3 k-mesh, further k-points of its own for the field's response): 3.5 min on 16 vCPUs (AMD EPYC).", "r²SCAN single point with band energies (42 atoms, 16 k-points, bands at 49 k-points): 39 s on 16 vCPUs (AMD EPYC).", "Together these used 66 vCPU-minutes."]}}